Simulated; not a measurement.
{"material": "amorphous SiO₂/largely crystalline HfO₂ with an oxide layer of 75% Y and 25% La", "family": "dipole layers between amorphous silica and largely crystalline hafnia", "design": {"dopant": "Y", "codopant": "La", "share": 25}, "added_cations_1e14_per_cm2": {"La": 1.81, "Y": 5.44}, "method": "Learned potentials made this structure. NEP89 quenched the two films, and PET-MAD relaxed them, and then, with every mass set to 25 u, melted the middle of the stack at 5000 K, held it at 3200 K for 4.5 ps, cooled it to 1400 K in 9 ps and then to 100 K, and relaxed it. r²SCAN at 500 eV (PAW, Γ point, dipole correction) then relaxed it for up to 12 steps, towards 0.12 eV/Å. Atoms tagged 0 stayed where the potentials put them, and those tagged 2 moved as one body. The undoped stacks' and crystalline oxides' values were calculated beforehand in the DFT code, with the same PAW files. A threshold shift is the vacuum step of a blank, which is the same stack with a layer of HfO₂, less this stack's.", "check_against_measurements": "This method missed its check: for six elements, differences between mean shifts were 0.32 V off, where 0.25 was allowed and predicting no change gives 0.44. That supports a large change's direction, and not its size. The other quantities are unchecked. Measured with Y alone, in other stacks: −0.14 V for 0.1 nm of its oxide, and −0.22 V for 0.7 nm (Zheng et al., IEEE Transactions on Electron Devices, 2022).", "limits": "There is no silicon channel, gate metal or fixed charge, and the layer was put at the interface by hand. The potentials have no explicit long-range electrostatics. PET-MAD's energies favour large dipoles more than r²SCAN's do, so it probably exaggerates differences between layers. The slab's free faces can set its gap. The melt's height is fixed by an assumed volume for each oxide, which the added thickness mostly repeats.", "note": "This is one small glass. Its step scatters from glass to glass by 0.6 to 1.2 V, depending on the layer, so only the mean of many is a prediction. A state's shares are as the DFT code divides it among the atoms, and another division would give other shares.", "zero_of_the_shifts": "The blank only adds HfO₂ to HfO₂, which should shift nothing, yet its vacuum step lies 0.26 ± 0.05 V from that of the stack with no layer, for an unknown cause. So the zero of these shifts is unsure by about that much, and those from the blank were mostly more negative than the measured ones.", "threshold_shift_of_all_cells_V": {"mean": -0.357, "standard_error": 0.072, "cells": 128, "mean_from_the_stack_with_no_layer": -0.092}, "r2SCAN": {"vacuum_step_hafnia_less_silica_eV": 0.254, "slab_gap_eV": 3.6, "highest_filled_state_shares": {"Si": 0.0, "O": 0.95, "Hf": 0.05, "Y": 0.01, "La": 0.0}, "lowest_empty_state_shares": {"Si": 0.14, "O": 0.59, "Hf": 0.01, "Y": 0.2, "La": 0.06}, "threshold_shift_V": -2.275, "largest_force_left_eV_per_angstrom": 0.069, "dopants": {"La": {"effective_coordination_number": 4.43, "oxygen_bond_angstrom": 2.403, "share_of_its_oxygens_on_Si": 0.5, "share_of_its_oxygens_on_Hf": 0.5}, "Y": {"effective_coordination_number": 5.64, "oxygen_bond_angstrom": 2.285, "share_of_its_oxygens_on_Si": 0.53, "share_of_its_oxygens_on_Hf": 0.59}}, "Si_O_Si_bridges": 40, "oxygens_on_one_Si": 16, "O_O_bonds": 0}, "structure_from_the_learned_potentials": {"cell_angstrom": [10.5, 10.5, 29.0], "elements": "Si O O Si O O Si O O O O O O O O O O O Si Si O Si O O O O Si Si O O Si O O Si Si O Si O Si Si O O O O Si Si O O O O O O O Si Si O O O Si Si Si O O Si O O O Si O O O Si O Hf Hf O Hf O O O Hf O O Hf O O O O O O Hf Hf Hf O O O O Hf O Hf Hf O O Hf Hf O O Hf O Hf Hf O Hf O Hf O Hf O O O O O Hf O O Hf O O O Hf O O O O O O O O O O O Hf O Hf O Y O Y La O Y Y La O O Y O O O O Y O O O", "tags": "11011001011100100110111101100100010001010000011110010010001101101000101011122212211221222112121122221112122112222112111122112212112121122122111211111111111111111111", "positions_angstrom": [[5.318, 1.534, 13.793], [3.47, 6.486, 9.961], [6.627, 9.704, 5.428], [9.358, 1.463, 11.652], [8.144, 6.32, 12.203], [6.718, 4.893, 7.622], [4.509, 2.993, 8.336], [5.857, 2.991, 9.268], [7.6, 8.615, 7.72], [10.111, 0.378, 12.545], [5.609, 5.729, 11.408], [6.572, 10.06, 9.912], [5.556, 5.339, 5.285], [1.045, 4.351, 5.946], [3.739, 9.874, 9.929], [8.348, 3.036, 8.286], [1.243, 9.675, 5.559], [7.716, 4.825, 10.118], [0.108, 3.149, 13.62], [0.204, 8.68, 6.336], [3.277, 4.833, 12.192], [6.592, 0.167, 11.478], [2.572, 10.495, 12.231], [10.48, 6.894, 10.007], [4.457, 6.346, 7.405], [7.795, 1.241, 11.467], [4.005, 6.155, 11.509], [7.862, 9.688, 6.505], [9.864, 2.401, 6.249], [1.197, 3.662, 10.749], [4.021, 10.445, 8.445], [7.293, 3.114, 5.837], [2.915, 6.08, 5.312], [0.826, 2.447, 9.762], [3.371, 5.82, 8.467], [4.822, 3.277, 6.756], [7.117, 3.914, 8.866], [9.05, 9.113, 9.87], [1.555, 5.878, 6.201], [7.083, 6.134, 10.942], [3.652, 4.265, 8.885], [3.831, 10.454, 5.325], [1.917, 5.953, 7.783], [3.85, 1.557, 8.534], [6.113, 4.17, 6.284], [2.32, 10.231, 10.681], [3.908, 7.435, 12.457], [9.802, 7.28, 14.147], [5.354, 1.155, 12.086], [1.891, 1.73, 6.178], [5.171, 9.845, 7.463], [1.942, 1.274, 10.122], [8.015, 0.734, 6.994], [0.844, 2.901, 6.682], [8.355, 6.573, 13.919], [9.223, 9.119, 5.827], [2.683, 10.059, 7.61], [0.941, 3.118, 8.296], [10.496, 8.433, 9.5], [7.533, 8.835, 9.358], [2.395, 0.167, 6.123], [9.567, 2.971, 12.355], [6.72, 9.415, 12.437], [8.362, 2.306, 6.815], [1.138, 9.182, 10.421], [4.749, 7.971, 5.406], [0.517, 7.113, 5.944], [4.431, 6.442, 5.791], [7.037, 7.412, 9.976], [0.293, 8.938, 7.943], [9.94, 1.722, 10.134], [5.069, 9.499, 5.864], [10.094, 2.598, 15.024], [6.803, 2.155, 19.6], [3.904, 6.318, 16.428], [3.716, 9.245, 21.895], [4.834, 7.496, 22.184], [6.198, 0.494, 23.657], [6.563, 2.267, 14.458], [3.715, 5.75, 21.896], [4.831, 0.495, 22.182], [2.332, 0.944, 19.774], [4.137, 8.124, 15.63], [7.497, 9.239, 23.285], [3.716, 2.248, 21.894], [5.082, 7.627, 20.116], [8.966, 5.742, 21.896], [6.243, 2.24, 21.698], [8.641, 0.489, 23.707], [1.614, 2.561, 13.379], [2.82, 4.399, 14.284], [2.248, 9.244, 23.289], [1.792, 5.568, 19.513], [3.392, 3.997, 23.708], [0.767, 9.338, 18.532], [0.467, 5.749, 18.057], [8.641, 3.988, 23.706], [4.831, 3.998, 22.182], [8.646, 7.491, 23.713], [7.494, 2.239, 23.283], [3.798, 2.175, 19.031], [8.638, 5.694, 17.028], [1.781, 3.768, 15.865], [2.246, 2.246, 23.284], [7.386, 7.541, 16.96], [0.95, 3.996, 23.658], [8.968, 9.239, 21.895], [2.211, 9.294, 19.776], [0.148, 1.953, 17.724], [10.085, 7.491, 22.187], [10.081, 3.991, 22.183], [0.997, 9.234, 21.705], [7.496, 5.74, 23.285], [10.072, 0.552, 20.125], [5.77, 9.366, 19.366], [3.398, 7.498, 23.715], [0.686, 2.197, 19.598], [3.103, 1.643, 17.178], [2.287, 7.372, 20.06], [4.995, 3.65, 20.045], [6.244, 9.237, 21.701], [6.204, 7.491, 23.658], [9.394, 9.272, 19.155], [10.29, 4.106, 20.042], [6.2, 3.994, 23.656], [2.246, 5.746, 23.288], [2.318, 3.528, 19.391], [0.993, 2.239, 21.7], [7.633, 4.048, 19.197], [1.276, 1.859, 16.183], [6.244, 5.741, 21.7], [5.864, 6.006, 17.068], [0.994, 5.74, 21.702], [7.472, 7.026, 18.962], [3.456, 5.746, 18.28], [3.392, 0.497, 23.707], [8.965, 2.238, 21.892], [9.797, 7.435, 20.034], [0.954, 7.49, 23.663], [0.95, 0.496, 23.658], [5.06, 0.744, 20.057], [9.065, 5.633, 19.033], [6.096, 9.02, 17.414], [10.082, 0.49, 22.183], [5.735, 2.254, 17.964], [5.316, 8.495, 13.757], [3.824, 9.493, 18.575], [5.656, 5.676, 19.332], [6.804, 3.974, 15.953], [1.745, 10.499, 15.406], [3.102, 2.435, 11.833], [10.272, 5.242, 11.388], [0.893, 9.444, 13.666], [8.4, 5.073, 14.519], [4.061, 2.585, 13.758], [0.065, 5.492, 15.786], [8.914, 8.721, 17.326], [7.13, 7.386, 14.667], [4.94, 0.113, 14.516], [0.485, 4.763, 13.511], [3.912, 10.141, 16.479], [7.527, 0.128, 19.383], [2.223, 6.15, 15.198], [4.538, 4.83, 15.195]]}, "structure_after_r2SCAN": {"cell_angstrom": [10.5, 10.5, 29.0], "elements": "Si O O Si O O Si O O O O O O O O O O O Si Si O Si O O O O Si Si O O Si O O Si Si O Si O Si Si O O O O Si Si O O O O O O O Si Si O O O Si Si Si O O Si O O O Si O O O Si O Hf Hf O Hf O O O Hf O O Hf O O O O O O Hf Hf Hf O O O O Hf O Hf Hf O O Hf Hf O O Hf O Hf Hf O Hf O Hf O Hf O O O O O Hf O O Hf O O O Hf O O O O O O O O O O O Hf O Hf O Y O Y La O Y Y La O O Y O O O O Y O O O", "tags": "11011001011100100110111101100100010001010000011110010010001101101000101011122212211221222112121122221112122112222112111122112212112121122122111211111111111111111111", "positions_angstrom": [[5.289, 1.845, 13.615], [3.447, 6.569, 9.891], [6.627, 9.704, 5.428], [9.264, 1.545, 11.552], [8.07, 6.513, 12.058], [6.718, 4.893, 7.622], [4.509, 2.993, 8.336], [5.862, 2.991, 9.252], [7.6, 8.615, 7.72], [9.97, 0.48, 12.486], [5.55, 5.704, 11.277], [6.517, 10.188, 9.774], [5.556, 5.339, 5.285], [1.045, 4.351, 5.946], [3.71, 9.865, 9.92], [8.348, 3.036, 8.286], [1.243, 9.675, 5.559], [7.716, 4.901, 10.064], [-0.055, 3.37, 13.46], [0.204, 8.68, 6.336], [3.161, 4.956, 12.055], [6.498, 0.376, 11.317], [2.537, 10.517, 12.228], [10.402, 6.936, 9.9], [4.457, 6.346, 7.405], [7.703, 1.437, 11.269], [3.977, 6.226, 11.424], [7.862, 9.688, 6.505], [9.864, 2.401, 6.249], [1.146, 3.637, 10.71], [4.021, 10.445, 8.445], [7.293, 3.114, 5.837], [2.915, 6.08, 5.312], [0.8, 2.412, 9.735], [3.371, 5.82, 8.467], [4.822, 3.277, 6.756], [7.117, 3.914, 8.866], [8.991, 9.165, 9.855], [1.555, 5.878, 6.201], [7.001, 6.212, 10.853], [3.652, 4.265, 8.885], [3.831, 10.454, 5.325], [1.917, 5.953, 7.783], [3.85, 1.557, 8.534], [6.113, 4.17, 6.284], [2.297, 10.231, 10.684], [3.946, 7.528, 12.328], [9.674, 7.548, 14.006], [5.268, 1.389, 11.906], [1.891, 1.73, 6.178], [5.171, 9.845, 7.463], [1.919, 1.257, 10.089], [8.015, 0.734, 6.994], [0.844, 2.901, 6.682], [8.235, 6.83, 13.744], [9.223, 9.119, 5.827], [2.683, 10.059, 7.61], [0.941, 3.118, 8.296], [10.441, 8.486, 9.492], [7.47, 8.91, 9.339], [2.395, 0.167, 6.123], [9.462, 3.084, 12.168], [6.661, 9.638, 12.272], [8.362, 2.306, 6.815], [1.09, 9.203, 10.421], [4.749, 7.971, 5.406], [0.517, 7.113, 5.944], [4.431, 6.442, 5.791], [6.892, 7.499, 9.906], [0.293, 8.938, 7.943], [9.911, 1.687, 10.041], [5.069, 9.499, 5.864], [9.859, 2.897, 14.851], [6.614, 2.716, 19.281], [3.723, 6.733, 16.141], [3.528, 9.819, 21.551], [4.646, 8.071, 21.84], [6.011, 1.068, 23.312], [6.515, 2.662, 14.184], [3.527, 6.325, 21.551], [4.644, 1.07, 21.837], [2.154, 1.512, 19.449], [3.853, 8.536, 15.326], [7.309, 9.814, 22.94], [3.528, 2.822, 21.549], [4.899, 8.182, 19.778], [8.779, 6.317, 21.551], [6.055, 2.814, 21.353], [8.454, 1.064, 23.362], [1.465, 2.749, 13.362], [2.669, 4.674, 14.129], [2.061, 9.818, 22.944], [1.611, 6.122, 19.219], [3.204, 4.572, 23.363], [0.58, 9.907, 18.161], [0.302, 6.288, 17.758], [8.453, 4.562, 23.361], [4.643, 4.573, 21.837], [8.458, 8.066, 23.368], [7.306, 2.813, 22.938], [3.614, 2.717, 18.677], [8.472, 6.244, 16.759], [1.534, 4.14, 15.672], [2.058, 2.82, 22.939], [7.221, 8.033, 16.672], [0.762, 4.57, 23.313], [8.78, 9.814, 21.551], [1.987, 9.863, 19.455], [-0.072, 2.423, 17.445], [9.898, 8.066, 21.843], [9.894, 4.565, 21.838], [0.809, 9.809, 21.36], [7.309, 6.315, 22.94], [9.899, 1.119, 19.79], [5.579, 9.913, 19.034], [3.21, 8.072, 23.37], [0.52, 2.768, 19.278], [2.942, 2.102, 16.843], [2.102, 7.942, 19.709], [4.831, 4.185, 19.688], [6.057, 9.812, 21.356], [6.016, 8.066, 23.314], [9.212, 9.862, 18.802], [10.118, 4.672, 19.709], [6.012, 4.569, 23.312], [2.058, 6.321, 22.943], [2.148, 4.079, 19.032], [0.805, 2.814, 21.355], [7.466, 4.581, 18.86], [1.075, 2.189, 15.937], [6.056, 6.316, 21.355], [5.678, 6.516, 16.754], [0.806, 6.314, 21.358], [7.285, 7.555, 18.657], [3.286, 6.277, 18.001], [3.204, 1.072, 23.362], [8.778, 2.813, 21.548], [9.607, 8.021, 19.689], [0.767, 8.065, 23.318], [0.763, 1.07, 23.313], [4.895, 1.328, 19.704], [8.889, 6.192, 18.74], [5.865, 9.489, 17.084], [9.894, 1.064, 21.838], [5.584, 2.829, 17.598], [5.182, 8.816, 13.565], [3.638, 10.063, 18.304], [5.465, 6.234, 19.018], [6.616, 4.321, 15.8], [1.579, 10.802, 15.259], [2.957, 2.534, 11.8], [10.118, 5.241, 11.16], [0.752, 9.52, 13.672], [8.289, 5.348, 14.358], [3.963, 2.806, 13.642], [-0.093, 5.808, 15.567], [8.685, 9.299, 16.993], [7.006, 7.693, 14.418], [4.967, 0.434, 14.352], [0.309, 4.971, 13.237], [3.736, 10.559, 16.197], [7.336, 0.678, 19.025], [2.054, 6.476, 14.871], [4.354, 5.13, 15.041]]}, "run_times": ["melt and quench of 2 cells with the learned potential PET-MAD, 64 runs (164 atoms): 2,254 to 5,238 s each on 4 vCPUs (AMD EPYC, Intel Xeon).", "r²SCAN relaxation, 128 runs (164 atoms): 128 to 759 s each on 16 vCPUs (AMD EPYC, Intel Xeon).", "HSE06 single point, 4 runs (164 atoms): 476 to 512 s each on 16 vCPUs (AMD EPYC)."]}